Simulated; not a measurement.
{"property": "capture of carriers at a defect's level", "host": "monoclinic HfO₂", "formula": "HfO2", "space_group": "P2_1/c", "defect": "Ti on a site of Hf next to an interstitial N", "symbol": "Ti_Hf–N_i", "level": "(-2/-3)", "method": "Every value is calculated by DFT, and not measured, in our plane-wave PAW DFT code. Each is under its method's name: the screened hybrid HSE06; DD-r²SCAN, which is r²SCAN with a share of 1/ε∞ = 0.22 of unscreened exact exchange; the middle-range hybrid HISS; or plain r²SCAN, whose gap is too narrow. The cell has 144 sites, on r²SCAN's lattice, with one mean-value k-point and smooth cutoffs centred on 510 eV (HSE06 and HISS) and 540 eV (DD-r²SCAN and r²SCAN). Each charge's start came from a search of many sites, shapes and spins in r²SCAN and HSE06, on an earlier build. HSE06 relaxed those starts. To find two states that a downhill path joins, one charge's structure is then given the other charge and relaxed. Each method relaxed both states at those spins, and followed each along the line through the minima, with closed shells kept unpolarised. Lower electronic states were searched for at both minima's structures, and not at the other points. The points take a looser SCF tolerance than the default, which moved a test's energy by under 0.2 meV. Where the carrier leaves its orbital on the defect, the difference of the two curves is extended as a straight line. Levels have Kumagai and Oba's correction (Phys. Rev. B 89, 195205), and count from that method's own band edges. The ions beyond the cell are added, as a second vibration that a point charge displaces, to the relaxation energies, Huang–Rhys factors, light, barriers and cross-sections. Cross-sections follow Alkauskas, Yan and Van de Walle (Phys. Rev. B 90, 075202), on each method's anharmonic curves. All take HSE06's electron–phonon coupling with the bands within 26 meV of the edge, uncorrected for the cell's charge, and a point charge's Sommerfeld factor at HSE06's harmonic mean mass. That analysis is by our own code. There is no spin–orbit coupling, dispersion term, vibrational entropy or narrowing of the gap by vibrations.", "lab_check": {"result": "This kind missed most of the marks that were set before it was compared with measurements. Only its levels passed. The figures are HSE06's, mostly for Si, Ge and GaN, and no gate oxide or silicon nitride was checked.", "levels": "Passed in HSE06 and DD-r²SCAN, and missed in the other two. 55 of 57 were found, and missed by 0.13 eV on average (10% of the gap), and by up to 0.67. DD-r²SCAN's missed by 0.13, HISS's by 0.18 and r²SCAN's by 0.28. Differences within a host missed by 0.14 eV, which is 90% of their mean size, though those over 0.2 eV had the right sign in 93% of pairs. The only three in oxides (Ga₂O₃ and ZnO) were all about 0.4 eV too shallow (34 to 71% of their depth). HSE06's gaps of GaN and AlN are 8% too narrow, and the other hybrids' 5 to 16% too wide. Oxides' gaps may be further off.", "relaxation_energies": "Missed. 20 were too large by 0.17 eV on average (53% of the measured mean), as an offset and not a factor, and the other hybrids' were larger still. In GaN about 0.07 eV of that comes from how the measured ones are defined. Changes within a host were good to 28%, and those over 0.1 eV had the right sign in 96% of pairs. Ten phonon energies were 37% too low, largely as they leave out the ions beyond the cell.", "light": "Missed. All 16 energies were too low, by 0.45 eV on average (17%; DD-r²SCAN's missed by 12% and HISS's by 11%) and by up to 1.3 in ZnO, though changes over 0.2 eV within a host all had the right sign. Ten widths in GaN were within 11% on average, but their order was unreliable.", "cross_sections": "Missed badly. 30 of 44 got a value. The 16 that release under three times their relaxation energy were off by a median factor of 10, and by up to 10⁵. The other 14 were off by a median factor of about 6,000, and by up to 10¹⁰ or more, nearly all too low, as were all 7 at attractive centres.", "barriers": "Missed. The cross-sections' own had a value for only 11, which missed by 0.02 eV on average, or as much as their size. Of the 16 classical barriers on the curves, 8 were under 0.1 eV, and the rest were 0.12 to 2.3 eV. So a high barrier or a small cross-section here doesn't show that the real capture is slow."}, "known_error": "A random sample, of 69 levels of 25 defects, was repeated in HSE06 in a cell about twice as large, at one k-point. In gaps over 2 eV the levels moved by 0.3% of the gap on average, the relaxation energies by 1.5% of their mean and the barriers by 5% of theirs. In narrower gaps those were 1.3%, 7% and 27%, the last mostly in a few cases. Cross-sections typically moved under twofold, but at worst by over 10⁵ (in Ge). By the later, fuller set of those repeats, about one in nine distances between the minima, and one in seven Huang–Rhys factors, moved by 10% or more. Searching 26 crossings in all coordinates changed their barriers by about 20% of their mean, and lowered 5 by over 0.1 eV. In a small cell, VASP's HSE06 repeated 172 sums of the two relaxation energies to 0.3% of their mean in the wider gaps, and to 0.5% in the narrower. In one more it ended in another electronic state, and was 55% higher. A barrier that rests on an extended curve is rough. Searching 61 defects again, with three times the random moves, found a lower state at 7 of their 183 stable charges (4%).", "definitions": "Q is the mass-weighted distance along the straight line from the higher charge's minimum (x = 0) to the lower's (x = 1). A charge's relaxation energy is its energy at the other's structure above its own minimum. Its phonon energy is from the cell's curvature along Q about that minimum, and its Huang–Rhys factor counts the phonons in its relaxation. A barrier on the curves is the least classical energy at which the two states meet, with the carrier at its band's edge. Tunnelling or a crossing off the line can make a real activation energy far lower, and a repulsive centre's field adds to it. Marcus's is (released − λ)²/4λ, for the mean relaxation energy λ, where the two are within twofold. A capture is inverted if it releases more than the final charge's relaxation energy. Light's energies are vertical ones, between the level and that band's edge. They're given where they lie in the gap and both charges keep the carrier on the defect, and don't show that it glows. A width is at half height, for a Gaussian. It takes one vibration along the line for all those in the cell, and so is narrower than they would give wherever soft and stiff ones both take part. A cross-section is for direct capture by many phonons alone, into one final structure, and is the coefficient over √(3kT/m), with the density-of-states mass. It leaves out capture through excited or hydrogen-like states, other vibrations, Auger capture and light, so a real one can be far larger. The carrier is taken to be in its band, though many oxides trap holes by themselves. A host's atom between the sites, with an empty site beside it, has sometimes just swung aside by about 1 Å, with its bonds whole. A small v is a vacancy.", "notes_with_values_in_HSE06_unless_they_name_another_method": ["In this host HSE06 traps a hole with no defect, about 0.11 eV from its band's edge. So a defect binds one only by as much as its level is deeper than that.", "Some of these results are doubtful; see the notes after them."], "band_gap_eV": {"HSE06": 5.72, "DD-r²SCAN": 6.58, "HISS": 6.58, "r²SCAN": 4.59}, "level_above_valence_band_eV": {"HSE06": 2.85, "DD-r²SCAN": 3.37, "HISS": 3.49, "r²SCAN": 2.17}, "distance_between_the_minima_u½Å": {"HSE06": 5.7, "DD-r²SCAN": 5.62, "HISS": 5.55, "r²SCAN": 5.94}, "longest_move_of_an_atom_Å": {"HSE06": 0.39, "DD-r²SCAN": 0.38, "HISS": 0.38, "r²SCAN": 0.4}, "part_of_each_relaxation_energy_from_ions_beyond_the_cell_eV": 0.28, "states": [{"charge": -2, "net_spin_μB": 1, "structure_in_HSE06": "One O lies between the sites, with 3 Hf at 2.12 to 2.25 Å, 1 N at 2.17 Å and 4 O at 2.41 to 2.61 Å. One N lies 0.83 Å from a 3-fold site of O, with 1 Ti at 1.90 Å, 2 Hf at 2.12 Å and 6 O at 2.17 to 2.72 Å. One Ti lies on a 7-fold site of Hf, with 6 O at 1.88 to 2.48 Å and 1 N at 1.90 Å.", "relaxation_energy_eV": {"HSE06": 1.82, "DD-r²SCAN": 1.91, "HISS": 2.01, "r²SCAN": 1.63}, "phonon_energy_meV": {"HSE06": 22, "DD-r²SCAN": 23, "HISS": 23, "r²SCAN": 21}, "Huang_Rhys_factor": {"HSE06": 73.0, "DD-r²SCAN": 75.0, "HISS": 77.0, "r²SCAN": 68.0}}, {"charge": -3, "net_spin_μB": 0, "structure_in_HSE06": "One O lies between the sites, with 3 Hf at 2.05 to 2.24 Å, 4 O at 2.39 to 2.62 Å and 1 N at 2.47 Å. One N lies between the sites, with 1 Ti at 1.82 Å, 3 Hf at 2.15 to 2.36 Å and 6 O at 2.38 to 2.68 Å. One Ti lies 0.37 Å from a 7-fold site of Hf, with 1 N at 1.82 Å and 6 O at 1.85 to 2.64 Å. A 3-fold site of O is empty, 1.37 Å from the O, 1.15 Å from the N and 2.01 Å from the Ti.", "relaxation_energy_eV": {"HSE06": 1.63, "DD-r²SCAN": 1.67, "HISS": 1.74, "r²SCAN": 1.49}, "phonon_energy_meV": {"HSE06": 22, "DD-r²SCAN": 22, "HISS": 23, "r²SCAN": 21}, "Huang_Rhys_factor": {"HSE06": 64.0, "DD-r²SCAN": 65.0, "HISS": 66.0, "r²SCAN": 61.0}}], "electron_capture": {"reaction": "Ti_Hf–N_i(-2) + e⁻ → Ti_Hf–N_i(-3)", "centre": "repulsive", "energy_released_eV": {"HSE06": 2.87, "DD-r²SCAN": 3.21, "HISS": 3.09, "r²SCAN": 2.42}, "Marcus's_barrier_eV": {"HSE06": 0.19, "DD-r²SCAN": 0.28, "HISS": 0.2, "r²SCAN": 0.12}, "emitted_light_eV": {"HSE06": 1.24, "DD-r²SCAN": 1.54, "HISS": 1.35, "r²SCAN": 0.93}, "its_width_at_0_K_eV": {"HSE06": 0.48, "DD-r²SCAN": 0.49, "HISS": 0.5, "r²SCAN": 0.46}, "absorbed_light_that_frees_the_carrier_eV": {"HSE06": 4.7, "DD-r²SCAN": 5.11, "HISS": 5.1, "r²SCAN": 4.05}, "direct_multiphonon_cross_section_at_300_K_cm²": {"HSE06": 2e-23, "DD-r²SCAN": "under 1e-24", "HISS": 8.3e-24, "r²SCAN": 7.3e-22}, "in_HSE06": {"coupling_eV_per_u½Å": 0.0046, "coupling_taken_at": "Ti_Hf–N_i(-3)", "Sommerfeld_factor_at_300_K": 0.00016, "coefficient_at_300_K_cm³_per_s": 1.8e-16, "cross_section_cm²": {"150 K": "under 1e-24", "450 K": 3.7e-22}, "its_activation_energy_near_300_K_eV": 0.18}}, "hole_capture": {"reaction": "Ti_Hf–N_i(-3) + h⁺ → Ti_Hf–N_i(-2)", "centre": "attractive", "energy_released_eV": {"HSE06": 2.85, "DD-r²SCAN": 3.37, "HISS": 3.49, "r²SCAN": 2.17}, "barrier_rests_on_an_extended_curve_in": "HSE06, DD-r²SCAN, HISS and r²SCAN", "barrier_on_the_curves_eV": {"r²SCAN": 0.08}, "Marcus's_barrier_eV": {"HSE06": 0.18, "DD-r²SCAN": 0.35, "HISS": 0.35, "r²SCAN": 0.06}, "emitted_light_eV": {"HSE06": 1.02, "DD-r²SCAN": 1.47, "HISS": 1.48, "r²SCAN": 0.54}, "its_width_at_0_K_eV": {"HSE06": 0.51, "DD-r²SCAN": 0.53, "HISS": 0.55}, "absorbed_light_that_frees_the_carrier_eV": {"HSE06": 4.48, "DD-r²SCAN": 5.04, "HISS": 5.23, "r²SCAN": 3.66}, "doubts_on_the_cross_section": "An attractive centre often captures much faster through its hydrogen-like states. A value over 1.4e-14 cm² passes what s-wave scattering allows at 300 K, so it only shows that the capture is very fast.", "direct_multiphonon_cross_section_at_300_K_cm²": {"HSE06": 3.1e-16, "DD-r²SCAN": 2.5e-18, "HISS": 2e-18, "r²SCAN": 1.4e-14}, "its_range_among_the_hybrids_in_decades": 2.2, "in_HSE06": {"coupling_eV_per_u½Å": 0.0046, "coupling_taken_at": "Ti_Hf–N_i(-2)", "Sommerfeld_factor_at_300_K": 45.0, "coefficient_at_300_K_cm³_per_s": 2.1e-09, "cross_section_cm²": {"150 K": 1.3e-16, "450 K": 6.9e-16}, "its_activation_energy_near_300_K_eV": 0.05}}, "agreement_between_methods": {"the_level_lies": {"in the gap's lower half": "HSE06 and r²SCAN", "in the gap's upper half": "DD-r²SCAN and HISS"}, "the_lower_barrier_on_the_curves_is": {"the hole's": "HSE06, DD-r²SCAN and r²SCAN", "neither, within 0.05 eV or both too high": "HISS"}, "the_electron's_capture_is": {"inverted": "HSE06, DD-r²SCAN, HISS and r²SCAN"}, "the_hole's_capture_is": {"inverted": "HSE06, DD-r²SCAN, HISS and r²SCAN"}, "range_of_λ_among_the_hybrids_as_percent_of_its_mean": 8}, "atoms_in_HSE06": {"orbital_that_takes_the_carrier": "By Löwdin's projections at x = 0.5 and one k-point, which can make like atoms differ, it has 50% on N1 (mostly p), 13% on O1 (mostly p), 9% on O2 (mostly p) and 7% on Ti1 (mostly d), and 2% on the half of the atoms that is furthest from the defect.", "bonds_and_near_distances_that_change_most_Å_from_-2_to_-3": ["Hf4–N1 2.969 → 2.362", "O1–N1 2.17 → 2.47", "Hf4–O11 2.140 → 2.400", "O6–Ti1 2.255 → 2.460", "O8–Ti1 2.477 → 2.639", "Hf4–O10 2.260 → 2.407", "Hf1–N1 2.123 → 2.236"], "columns": "atom | place at x = 0, in Å from the defect's middle | move to x = 1, in Å | moments at x = 0 and 1, in μB | Bader charges likewise", "nearest_atoms": ["O1 | -0.13 -0.35 1.66 | 0.02 0.00 0.01 | 0.16 0.00 | -1.27 -1.34", "N1 | 0.50 0.68 -0.15 | 0.15 0.23 -0.17 | 0.59 0.00 | -1.17 -1.54", "Ti1 | -0.36 -0.33 -1.51 | 0.13 0.12 0.06 | 0.01 0.00 | 2.33 2.25", "O2 | 0.81 0.85 -2.38 | 0.09 -0.25 -0.29 | 0.11 0.00 | -1.25 -1.27", "O3 | 1.09 -1.57 -1.16 | 0.00 0.02 0.07 | 0.00 0.00 | -1.31 -1.32", "O4 | -2.00 0.52 -0.52 | 0.06 0.02 0.02 | 0.00 0.00 | -1.38 -1.40", "Hf1 | 1.72 -0.82 0.74 | -0.04 0.06 0.03 | 0.01 0.00 | 2.72 2.71", "Hf2 | -0.83 1.61 1.23 | 0.07 -0.03 -0.06 | 0.03 0.00 | 2.71 2.71", "O5 | -1.54 0.55 -3.09 | -0.01 0.05 -0.03 | 0.00 0.00 | -1.39 -1.40", "Hf3 | -1.20 -0.47 3.64 | 0.01 0.01 -0.01 | 0.02 0.00 | 2.76 2.76", "O6 | -1.12 -1.96 -2.88 | -0.02 -0.02 -0.03 | 0.00 0.00 | -1.40 -1.40", "O7 | -0.31 1.35 3.37 | 0.02 0.00 -0.02 | 0.00 0.00 | -1.35 -1.35", "O8 | -1.56 -2.09 -0.24 | -0.02 -0.02 0.02 | 0.00 0.00 | -1.39 -1.38", "O9 | 0.95 -2.64 1.37 | 0.00 0.01 0.01 | 0.00 0.00 | -1.35 -1.35", "Hf4 | 2.44 2.08 -1.89 | -0.24 -0.17 0.11 | 0.01 0.00 | 2.77 2.75", "O10 | 3.57 3.14 -0.24 | -0.02 -0.01 0.05 | 0.00 0.00 | -1.41 -1.41", "O11 | 3.99 3.20 -2.85 | -0.03 -0.03 0.03 | 0.00 0.00 | -1.41 -1.42"]}, "curves_in_HSE06": {"columns": "x | Q in u½Å | the cell's energy in eV above its own minimum, of Ti_Hf–N_i(-2) | of Ti_Hf–N_i(-3). Brackets mark a point that the curve leaves out, as one charge's electrons are changing their state there or before it, and a dash one that wasn't obtained.", "points": ["-1.06 | -6.05 | 2.574 | (5.877)", "-0.80 | -4.54 | 1.412 | 4.342", "-0.54 | -3.07 | 0.618 | 3.129", "-0.28 | -1.61 | 0.163 | 2.169", "0.00 | 0.00 | 0.000 | 1.345", "0.25 | 1.43 | 0.112 | 0.792", "0.50 | 2.85 | 0.424 | 0.378", "0.75 | 4.28 | 0.907 | 0.104", "1.00 | 5.70 | 1.539 | 0.000", "1.30 | 7.41 | (2.296) | 0.197", "1.51 | 8.60 | – | 0.646", "1.71 | 9.75 | – | 1.454", "1.90 | 10.81 | – | 2.665"]}, "host_crystal": {"primitive_cell_Å": ["5.1136 0.0000 -0.0068", "0.0000 5.1816 0.0000", "-0.8647 0.0000 5.2237"], "supercell_matrix": [[-1, 2, -1], [1, 2, 1], [2, -1, -1]], "nearest_image_Å": 12.4, "means_over_directions_in_r²SCAN": {"optical_permittivity": 4.55, "static_permittivity": 17.6, "mean_longitudinal_optical_phonon_meV": 83}, "masses_of_one_band_and_valley_in_HSE06": {"electron": {"density_of_states": 1.6, "harmonic_mean": 1.3}, "hole": {"density_of_states": 3.1, "harmonic_mean": 2.7}}}, "notes_on_the_results": {"notes_with_values_in_HSE06_unless_they_name_another_method": ["This Ti_Hf–N_i(-2) lies 0.27 eV above the lowest that was found at that charge, and so is metastable. The level between the two charges' lowest states is at 3.12 eV from the valence band's edge.", "Ti_Hf–N_i(-2) is never the lowest charge (a negative U), by at least 0.50 eV: -1 and -3 are equal at 3.61 eV from the valence band's edge.", "The search for starts, in HSE06 or r²SCAN, met a state well under its own lowest Ti_Hf–N_i(-3), at this charge or another, in which the host had rearranged further or another defect had formed. That state wasn't taken as a start."]}, "run_times": ["HSE06 relaxation and search for lower electronic states in our DFT code, 4 runs (145 atoms): 34 to 68 s each on one H100.", "HSE06 in our DFT code: both charges' relaxations, the points of both curves, and the searches for lower electronic states (145 atoms): 254 s on one H100.", "HSE06 relaxation of the perfect supercell, and band edges in the primitive cell, in our DFT code (144 atoms): 19 s on one H200.", "HSE06 electron–phonon couplings with the band edges in our DFT code (145 atoms): 165 s on one H100.", "DD-r²SCAN in our DFT code: both charges' relaxations, the points of both curves, and the searches for lower electronic states (145 atoms): 300 s on one H100.", "DD-r²SCAN relaxation of the perfect supercell, and band edges in the primitive cell, in our DFT code (144 atoms): 17 s on one H200.", "HISS in our DFT code: both charges' relaxations, the points of both curves, and the searches for lower electronic states (145 atoms): 429 s on one H100.", "HISS relaxation of the perfect supercell, and band edges in the primitive cell, in our DFT code (144 atoms): 49 s on one H200.", "r²SCAN in our DFT code: both charges' relaxations, the points of both curves, and the searches for lower electronic states (145 atoms): 1,439 s on 32 vCPUs (AMD EPYC 9755).", "r²SCAN relaxation of the perfect supercell, and band edges in the primitive cell, in our DFT code (144 atoms): 20 s on 32 vCPUs (AMD EPYC)."]}